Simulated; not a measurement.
{"formula": "LiInUBr6", "space_group": "P-31c", "property": "Bader charges", "method": {"name": "r²SCAN+U (U = 1 eV on uranium), with Bader's analysis of the density", "program": "our DFT code", "known_error": "In our tests on over 100 crystals, our DFT code's and VASP's mean charges of an element differed by 0.01 e in the median, and by about 0.3 e at most, in perchlorates, where our DFT code's match a calculation with all the electrons."}, "notes": ["A Bader charge is not an oxidation state: in a salt it's usually smaller, and in an alloy it also counts how the atoms share the space.", "Our own script averages the atoms' charges, and gives any maximum of the density on a bond between two like atoms of a non-metal or metalloid to those atoms.", "The values leave out spin–orbit coupling.", "The remaining notes are on the crystal's structure and ground state.", "The ground state's moments on uranium are the spins alone, without the orbital moments that spin–orbit coupling brings. The real moments on uranium, and their order, may be quite different, or they may vanish.", "In our tests on UO₂, CeO₂ and CeF₃, the gap in r²SCAN+U was about 1 to 3 eV too narrow (against the measured gaps in Chen and Kaltsoyannis, J. Phys. Chem. C 126, 11426, 2022; Lukens et al., Chemical Science, 2023; and Itoh et al., Journal of Luminescence, 2009).", "With spin–orbit coupling a gap in r²SCAN+U is usually too narrow, so it needn't be nearer the real one than the gap without.", "r²SCAN+U can choose the wrong magnetic order, or give one to a crystal that really has none."], "caution": "The crystal's structure or ground state is in some doubt; see the notes after the results.", "structure": {"cell": {"a": 7.138, "c": 14.346}, "sites": [["Li", "2c", "1/3", "2/3", 0.25], ["In", "2b", 0, 0, 0], ["U", "2d", "2/3", "1/3", 0.25], ["Br", "12i", -0.0021, 0.3651, 0.6374]], "relaxed_in": "r²SCAN+U (U = 1 eV on uranium)", "starting_structure": "a calculated one from the Alexandria database"}, "values": {"mean_charges_e": {"Li": 0.92, "In": 0.8, "U": 2.26, "Br": -0.66}, "mean_basin_volumes_Å3": {"Li": 4.1, "In": 32.5, "U": 20.4, "Br": 41.7}}, "ground_state": {"method": "r²SCAN+U", "program": "our DFT code", "energy_above_hull_meV_per_atom": 56, "magnetic_order": "ferromagnetic", "kind_of_order_is_decided_in_this_method": false}, "notes_on_the_results": {"notes": ["The basins leave out 3% of the cell, where the density is under 0.001 electrons per bohr³.", "The remaining notes are on the crystal's structure and ground state.", "The magnetic order is undecided, since the lowest states are too close to rank with confidence. The spins lie 7.1 Å or more apart and hardly couple, so they would be paramagnetic at all but the lowest temperatures.", "The gap depends on the order: in r²SCAN+U and on the same k-points, another state, with opposed spins and no net moment, has a gap that is 0.09 eV wider."]}, "run_times": {"this_property": ["Our DFT code, r²SCAN+U single point with Bader charges (18 atoms, 75 k-points, spin-polarised): 33 s on 16 vCPUs (Intel Xeon)."]}}